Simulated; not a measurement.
{"reaction": "WCl5(CO) → WCl5 + CO", "what": "Loss of CO from carbonylpentachlorotungsten as a neutral molecule, in the gas", "ligands": {"CO": "carbonyl"}, "about": "Each species is calculated as one uncharged molecule in vacuum, in its lowest form found, whatever its form in a real solid, liquid or vapour. Molecules are chosen to fill series, and some have never been made.", "series": ["Loss of CO from MCl5(CO) as a neutral molecule, in the gas", "Loss of L from WCl5L as a neutral molecule, in the gas"], "method": {"program": "The DFT code, in Gaussian basis sets, with all electrons and scalar relativity (X2C).", "structures": "Shapes, conformers and spins were searched with the learned potential OrbMol-v2. The lowest few of each spin were then relaxed in PBE0-D3(BJ), which also gave the harmonic vibrations. That used x2c-TZVPPall on C and H, and the energies' basis on other atoms.", "energies": "Single points on those structures, each with a search for lower electronic states, in x2c-TZVPPall (quadruple zeta from K on) with added diffuse functions, and with no counterpoise correction. Open shells are unrestricted, and so is a singlet where that lowers it. Each species has the spin that is lowest in ωB97M-V, which is the main method. ωB97M(2) is a double hybrid. Its second-order term can fail badly for a partly filled d shell, above all in the first row.", "CCSD(T)": "On restricted Hartree–Fock orbitals, in x2c-TZVPPall, plus MP2's change on going to x2c-QZVPPall with added diffuse functions. Hf to Hg instead have cc-pwCVTZ-PP and cc-pwCVQZ-PP, with core potentials. The valence is correlated, with any shells just under it, and the rest is frozen. It isn't extrapolated to a complete basis.", "thermal_terms": "An ideal gas at 1 bar, of rigid rotors with PBE0-D3(BJ)'s unscaled harmonic vibrations. The entropy of modes under about 100 cm⁻¹ is damped by Grimme's formula. Only one conformer counts, so entropies and free energies of floppy molecules are rough. All the methods share these terms, and the spin–orbit shift.", "charges_and_bond_orders": "Intrinsic charges and spin populations come from the DFT code's own form of intrinsic atomic orbitals, and bond orders are Wiberg–Mayer indices in similar orbitals.", "spin_orbit_coupling": "Its shift is that of self-consistent two-component PBE0, in a triple-zeta basis with spin–orbit core potentials on heavy atoms. A light degenerate radical has its first-order lowering instead, and a free F, Cl or Br atom has its hydride's shift plus that lowering (an atom's from the DFT code's built-in PBE atom)."}, "check_against_measurements": "On 25 measured binding enthalpies of neutral ligands (mostly CO on transition metals, and amines and ethers on group 13), ωB97M-V is off by a mean of 13 kJ/mol (12%), and misses the marks that were set beforehand. Its changes between like molecules are 52% off, and 23 of the 27 clear ones have the right sign. The other methods' mean errors are PBE0-D3(BJ) 14% (a miss), r²SCAN-D4 17% (a miss), ωB97M(2) 27% (a miss), CCSD(T) 9.9% on 18. CCSD(T)'s leaves out 2 cases with a free Cu atom or opposed spins, withheld by a rule made after this check showed that such values can be far off.", "check_of_the_search": "Of 139 random reactions that were searched again, with 2.5 times the effort and other random starts, 0 of 263 species and 2 of 32 saddles came out over 4 kJ/mol lower. The largest fall in a barrier was 41 kJ/mol (13%). The reaction enthalpies moved by a mean of 0.1 kJ/mol (0.04%). That leaves out 1 whose repeat hadn't ended.", "doubts": ["WCl5 has a degenerate ground state, whose spin–orbit lowering (about 13 kJ/mol to first order) is treated only roughly, and may be missed in part or wholly. Every method shares that error."], "products_less_reactants": {"enthalpy_at_298_K_kJ_per_mol": {"ωB97M-V": 30.1, "PBE0-D3(BJ)": 50.5, "r²SCAN-D4": 56.3, "ωB97M(2)": 40.9, "CCSD(T)": 33.6}, "agreement": "The 5 values agree on its sign. They span 26 kJ/mol, or 87% of ωB97M-V's.", "its_parts_kJ_per_mol": {"ωB97M-V electronic energy": 41.8, "spin–orbit shift": -6.1, "PBE0-D3(BJ) zero-point energy": -7.9, "heating to 298 K": 2.3}, "PBE0-D3(BJ)_entropy_at_298_K_J_per_mol_K": 146, "ωB97M-V_Gibbs_energy_at_1_bar_kJ_per_mol": {"298 K": -13, "500 K": -43, "700 K": -72}, "D3(BJ)_dispersion's_part_of_PBE0's_value_kJ_per_mol": 11.5}, "the_broken_bond_in_PBE0-D3(BJ)": {"ligand": "CO", "distances_Å": {"W–C": 2.174}, "bond_order": 0.54, "relaxed_force_constant_N_per_m": 128, "ligand's_intrinsic_charge_e": 0.11, "ligand's_Bader_charge_e": -0.01, "electronic_energy_to_part_the_unrelaxed_fragments_kJ_per_mol": 98, "their_relaxation_afterwards_kJ_per_mol": {"the rest": -35, "the ligand": 0}}, "ceilings_on_the_rate": {"method": "A rough ceiling, as no path was searched: the equilibrium constant, times the rate at which the two products would rejoin if every collision of hard spheres 5 Å across did so, and at most kT/h. A barrier to rejoining, a change of spin or the need to line up makes the real rate lower, perhaps by powers of ten. It's the forward rate alone, in the high-pressure limit, so a small molecule at a reactor's pressure can be far slower, and a surface far faster. The rates aren't checked against measurements, and an error of 10 kJ/mol changes one 8-fold at 300 °C. The methods share their entropies, whose error can be tenfold too, and isn't in the spread.", "200 °C": {"log10_of_the_rate_per_s": {"ωB97M-V": 13.0, "PBE0-D3(BJ)": 12.0, "r²SCAN-D4": 11.3, "ωB97M(2)": 13.0, "CCSD(T)": 13.0}, "spread_across_methods_in_powers_of_ten": 1.7, "at the cap that kT/h sets": ["ωB97M-V", "ωB97M(2)", "CCSD(T)"]}, "300 °C": {"log10_of_the_rate_per_s": {"ωB97M-V": 13.1, "PBE0-D3(BJ)": 12.9, "r²SCAN-D4": 12.3, "ωB97M(2)": 13.1, "CCSD(T)": 13.1}, "spread_across_methods_in_powers_of_ten": 0.7, "at the cap that kT/h sets": ["ωB97M-V", "ωB97M(2)", "CCSD(T)"]}, "400 °C": {"log10_of_the_rate_per_s": {"ωB97M-V": 13.1, "PBE0-D3(BJ)": 13.1, "r²SCAN-D4": 13.1, "ωB97M(2)": 13.1, "CCSD(T)": 13.1}, "spread_across_methods_in_powers_of_ten": 0.1, "at the cap that kT/h sets": ["ωB97M-V", "PBE0-D3(BJ)", "ωB97M(2)", "CCSD(T)"]}}, "species": [{"species": "WCl5(CO)", "name": "carbonylpentachlorotungsten", "formula": "CCl5OW", "spin": "doublet", "⟨S²⟩_in_ωB97M-V": 0.755, "starts_relaxed": {"by the learned potential": 32, "by DFT, until clearly higher": 5}, "in_PBE0-D3(BJ)": {"bonds_to_the_centre": [{"ligand": "Cl", "count": 2, "distances_Å": {"W–Cl": 2.281}, "bond_order": 0.93, "relaxed_force_constant_N_per_m": 213, "ligand's_intrinsic_charge_e": -0.22}, {"ligand": "Cl", "count": 2, "distances_Å": {"W–Cl": 2.314}, "bond_order": 0.86, "relaxed_force_constant_N_per_m": 210, "ligand's_intrinsic_charge_e": -0.31}, {"ligand": "Cl", "count": 1, "distances_Å": {"W–Cl": 2.258}, "bond_order": 0.95, "relaxed_force_constant_N_per_m": 267, "ligand's_intrinsic_charge_e": -0.25}, {"ligand": "CO", "count": 1, "distances_Å": {"W–C": 2.174}, "bond_order": 0.54, "relaxed_force_constant_N_per_m": 128, "ligand's_intrinsic_charge_e": 0.11}], "angles_degrees": {"C–W–Cl": [78, 89, 180], "Cl–W–Cl": [90, 91, 102, 156, 178]}, "centre's_charge_e": {"intrinsic": 1.2, "Bader": 2.37}, "centre's_intrinsic_spin_population": 0.74, "dipole_moment_D": 2.03, "highest_filled_level_eV": -7.18, "orbital_gap_eV": 2.52, "zero_point_energy_kJ_per_mol": 38.3, "entropy_at_298_K_J_per_mol_K": 458, "strongest_harmonic_infrared_bands_[cm⁻¹,km/mol]": [[361, 254], [381, 40], [406, 24], [466, 30], [2240, 364]], "atoms_Å": "W 0.000 0.000 0.000; Cl 2.120 -0.724 -0.429; Cl -0.814 -2.108 -0.498; Cl -2.038 0.895 -0.495; Cl -0.193 -0.411 2.212; Cl 0.818 2.120 0.434; C 0.187 0.395 -2.129; O 0.283 0.600 -3.227"}}, {"species": "WCl5", "name": "tungsten pentachloride", "formula": "Cl5W", "spin": "doublet", "⟨S²⟩_in_ωB97M-V": 0.755, "starts_relaxed": {"by the learned potential": 16, "by DFT, until clearly higher": 6}, "in_PBE0-D3(BJ)": {"bonds_to_the_centre": [{"ligand": "Cl", "count": 2, "distances_Å": {"W–Cl": 2.3}, "bond_order": 0.88, "relaxed_force_constant_N_per_m": 226, "ligand's_intrinsic_charge_e": -0.32}, {"ligand": "Cl", "count": 2, "distances_Å": {"W–Cl": 2.233}, "bond_order": 1.04, "relaxed_force_constant_N_per_m": 250, "ligand's_intrinsic_charge_e": -0.21}, {"ligand": "Cl", "count": 1, "distances_Å": {"W–Cl": 2.219}, "bond_order": 1.07, "relaxed_force_constant_N_per_m": 264, "ligand's_intrinsic_charge_e": -0.18}], "angles_degrees": {"Cl–W–Cl": [89, 91, 116, 122, 177]}, "centre's_charge_e": {"intrinsic": 1.24, "Bader": 2.3}, "centre's_intrinsic_spin_population": 0.86, "dipole_moment_D": 0.67, "highest_filled_level_eV": -6.97, "orbital_gap_eV": 2.32, "zero_point_energy_kJ_per_mol": 17.0, "entropy_at_298_K_J_per_mol_K": 407, "strongest_harmonic_infrared_bands_[cm⁻¹,km/mol]": [[120, 22], [369, 156], [397, 149], [417, 9], [426, 81]], "atoms_Å": "W 0.000 0.000 0.000; Cl 0.737 0.326 -2.154; Cl -2.106 0.159 -0.725; Cl -0.787 -0.233 2.148; Cl 1.057 -1.947 0.122; Cl 0.979 1.917 0.596"}}, {"species": "CO", "name": "carbon monoxide", "formula": "CO", "smiles": "[C-]#[O+]", "spin": "singlet"}], "run_times": ["search over shapes, conformers and spins, with the learned potential OrbMol-v2, 3 runs (2 to 8 atoms): 11 to 41 s each on 4 vCPUs (AMD EPYC, Intel Xeon).", "PBE0-D3(BJ) relaxations and vibrations, in the DFT code (8 atoms): 2,802 s on 8 vCPUs (AMD EPYC).", "single points in four functionals, with PBE0's charges and bond orders, in the DFT code (8 atoms): 258 s on 8 vCPUs (AMD EPYC).", "PBE0-D3(BJ) relaxations and vibrations, in the DFT code, 2 runs (2 to 6 atoms): 6 to 1,772 s each on 4 vCPUs (AMD EPYC).", "single points in four functionals, with PBE0's charges and bond orders, in the DFT code, 2 runs (2 to 6 atoms): 9 to 186 s each on 4 vCPUs (AMD EPYC).", "PBE0 single points without and with spin–orbit coupling, in the DFT code, 3 runs (2 to 8 atoms): 3 to 251 s each on 4 vCPUs (AMD EPYC).", "CCSD(T) in a triple-zeta basis, and MP2 in a quadruple-zeta one, in the DFT code, in which at least one calculation stopped for want of memory (8 atoms): 314 s on 16 vCPUs (AMD EPYC).", "CCSD(T) in a triple-zeta basis, and MP2 in a quadruple-zeta one, in the DFT code (8 atoms): 2,205 s on 32 vCPUs (AMD EPYC).", "CCSD(T) in a triple-zeta basis, and MP2 in a quadruple-zeta one, in the DFT code (6 atoms): 639 s on 16 vCPUs (AMD EPYC).", "CCSD(T) in a triple-zeta basis, and MP2 in a quadruple-zeta one, in the DFT code (2 atoms): 3 s on 4 vCPUs (AMD EPYC).", "PBE0-D3(BJ) single points of the two unrelaxed fragments, in the DFT code (6 atoms): 45 s on 4 vCPUs (AMD EPYC)."]}